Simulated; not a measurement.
{"formula": "PbAu3O6", "space_group": "C2/m", "property": "band gap", "method": {"name": "HSE06, without phonons or spin–orbit coupling", "program": "dft", "known_error": "We have no test on such magnets, and in our tests on 44 magnetic insulators of 3d metals HSE06 missed the measured gap by 0.7 eV on average."}, "notes": ["Whether the gap is direct is judged in the zone of the magnetic cell, which is twice as large as the crystal's primitive cell and folds its bands.", "Spin–orbit coupling, which is left out, may narrow or close this gap.", "In our tests on 186 insulators with lead, it took 0.3 eV off the gap in the median, and up to 1.4.", "HSE06 with spin–orbit coupling isn't set up here for magnets.", "The remaining notes are on the crystal's structure and ground state.", "Without a U, r²SCAN can turn an insulating oxide or halide with moments into a metal.", "r²SCAN can give a metal moments that are too large, or that the real one lacks, and can choose the wrong order."], "values": {"band_gap_eV": 0.84, "gap_type": "indirect", "least_direct_gap_eV": 1.02, "band_gap_with_spin_orbit_eV": null, "sizes_of_the_largest_moments_within_atomic_spheres_μB": {"Pb": 0.14, "O": 0.12}}, "structure": {"cell": {"a": 10.499, "b": 6.885, "c": 4.138, "beta": 99.64}, "sites": [["Pb", "2a", 0, 0, 0], ["Au", "2b", 0, 0.5, 0], ["Au", "4f", 0.25, 0.25, 0.5], ["O", "4i", 0.1535, 0, 0.5418], ["O", "8j", 0.1296, 0.2906, 0.0814]], "relaxed_in": "r²SCAN", "starting_structure": "a calculated one from the Alexandria database"}, "ground_state": {"method": "r²SCAN", "program": "dft", "energy_above_hull_meV_per_atom": 49, "band_gap_eV": 0.0, "band_gap_with_spin_orbit_eV": 0.0, "magnetic_order": "antiferromagnetic"}, "notes_on_the_results": {"notes": ["The structure was relaxed as a metal's, since r²SCAN leaves it no gap.", "The remaining notes are on the crystal's structure and ground state.", "Each spin is spread over several atoms or lies between them. The spin density's absolute value adds up to 0.90 μB per formula unit, and the moments within atomic spheres, without their signs, to 0.69. The state that counts as parallel spins has a net moment of 0.81 μB per formula unit."]}, "run_times": {"this_property": ["HSE06 single point with band energies, 2 runs (20 atoms, 60 k-points, bands at 5 k-points, spin-polarised): 2.3 to 3.2 min each on 16 vCPUs (Intel Xeon)."]}}